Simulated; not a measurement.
{"formula": "InI", "space_group": "Cmcm", "property": "relaxed structure and ground state", "method": {"name": "vdW-DF3-opt2", "program": "VASP 6.6.1", "in_general": "The crystal is relaxed with density functional theory in VASP, a plane-wave PAW code, using vdW-DF3-opt2, a nonlocal van der Waals functional, with spin. DFT starts from a learned potential's guess (PET-MAD or PET-OMat) where that lies near the starting structure, and from the starting structure too where the guess goes far. A few collinear magnetic orders are tried wherever a moment survives, and the relaxation keeps the starting symmetry unless such an order lowers it. All this is at 0 K, for perfectly ordered crystals, without zero-point energy, spin–orbit coupling or a Hubbard U. VASP gives the energies, forces and stresses, and our own optimiser moves the atoms and the cell, with the stress corrected for the finite cutoff.", "caveats": ["Spin–orbit coupling, which is left out, may narrow this gap. In our tests on 207 iodides, pooled over methods from PBE and r²SCAN to hybrids and G₀W₀, it took 0.2 eV off the gap in the median, and up to 0.5."]}, "values": {"volume_Å3_per_atom": 36.48, "density_g_per_cm3": 5.5, "formation_energy_eV_per_atom": -0.493, "band_gap_eV": 1.19, "least_direct_gap_eV": 1.19, "magnetic_order": "none"}, "structure": {"cell": {"a": 4.775, "b": 12.719, "c": 4.805}, "sites": [["In", "4c", 0, 0.1007, 0.25], ["I", "4c", 0, 0.3555, 0.25]], "relaxed_in": "vdW-DF3-opt2", "starting_structure": "a measured one from the Crystallography Open Database", "before_relaxation": {"space_group": "Cmcm", "cell": {"a": 4.763, "b": 12.781, "c": 4.909}, "sites": [["In", "4c", 0, 0.1014, 0.25], ["I", "4c", 0, 0.3557, 0.25]]}}, "measured": ["Measured at an unlisted temperature: a = 4.763 Å, b = 12.781 Å and c = 4.909 Å (Meyer and Staffel, Zeitschrift für anorganische und allgemeine Chemie 574, 114, 1989; COD 1541230). The relaxed volume is 2.4% smaller. In the measured cell, the relaxed fractional coordinates put every atom within 0.01 Å of its measured place."], "notes_on_the_results": {"notes": ["Relaxed InI: space group Cmcm, 4 atoms in the primitive cell, 36.48 Å³ per atom, 5.50 g/cm³", "Neighbours: In has 5 I (1 at 3.24 and 4 at 3.43 Å) and 2 In at 3.51 Å [2 more I at 3.93 Å]. I has 5 In (1 at 3.24 and 4 at 3.43 Å).", "Formation energy: −0.493 eV per atom, from tetragonal In (space group I4/mmm) and solid I₂ (space group Cmce).", "Magnetism: no moments survive from a start with parallel spins.", "Band gap (vdW-DF3-opt2): 1.19 eV, direct, at a point near k = (0, 1, 0.33). Spin–orbit coupling, which is left out, may narrow this gap. In our tests on 207 iodides, pooled over methods from PBE and r²SCAN to hybrids and G₀W₀, it took 0.2 eV off the gap in the median, and up to 0.5. Here k is in the reciprocal axes of the conventional cell."]}, "run_times": {"this_calculation": ["VASP, vdW-DF3-opt2 single point (4 atoms, 36 k-points, spin-polarised, light settings): 19 s on 16 vCPUs (AMD EPYC).", "The learned potential PET-OMat, finite-difference Hessian to precondition DFT's relaxation, 2 runs (4 atoms): 9 to 10 s each on 4 vCPUs.", "VASP, vdW-DF3-opt2 relaxation, 2 runs (4 atoms): 83 s (36 k-points, 5 steps) and 2.5 min (144 k-points, 4 steps) on 16 vCPUs.", "VASP, vdW-DF3-opt2 single point with band energies (4 atoms, 75 k-points, bands at 136 k-points): 64 s on 16 vCPUs (Intel Xeon).", "Together these used 86 vCPU-minutes."]}}